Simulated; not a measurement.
{"property": "capture of carriers at a defect's level", "host": "silicon", "formula": "Si", "space_group": "Fd-3m", "defect": "As on a site of Si next to an interstitial C", "symbol": "As_Si–C_i", "level": "(0/-1)", "series": ["Capture at the levels of As_Si–C_i in silicon", "Capture at the (0/-1) level of As_Si in silicon, alone and with a neighbouring defect", "Capture at the (0/-1) level of C_i in silicon, alone and with a neighbouring defect"], "method": "Every value is calculated by DFT, and not measured, in our plane-wave PAW DFT code. Each is under its method's name: the screened hybrid HSE06; DD-r²SCAN, which is r²SCAN with a share of 1/ε∞ = 0.089 of unscreened exact exchange; the middle-range hybrid HISS; or plain r²SCAN, whose gap is too narrow. The cell has 216 sites, on r²SCAN's lattice, with a shifted 2×2×2 k-mesh and smooth cutoffs centred on 390 eV (HSE06, DD-r²SCAN, HISS and r²SCAN). Each charge's start came from a search of many sites, shapes and spins in r²SCAN and HSE06, on an earlier build. HSE06 relaxed those starts. To find two states that a downhill path joins, one charge's structure is then given the other charge and relaxed. Each method relaxed both states at those spins, and followed each along the line through the minima, with closed shells kept unpolarised. Lower electronic states were searched for at both minima's structures, and not at the other points. The points take a looser SCF tolerance than the default, which moved a test's energy by under 0.2 meV. Where the carrier leaves its orbital on the defect, the difference of the two curves is extended as a straight line. Levels have Kumagai and Oba's correction (Phys. Rev. B 89, 195205), and count from that method's own band edges. Cross-sections follow Alkauskas, Yan and Van de Walle (Phys. Rev. B 90, 075202), on each method's anharmonic curves. All take HSE06's electron–phonon coupling with the bands within 26 meV of the edge, uncorrected for the cell's charge, and a point charge's Sommerfeld factor at HSE06's harmonic mean mass. That analysis is by our own code. There is no spin–orbit coupling, dispersion term, vibrational entropy or narrowing of the gap by vibrations.", "lab_check": {"result": "This kind missed most of the marks that were set before it was compared with measurements. Only its levels passed. The figures are HSE06's, mostly for Si, Ge and GaN, and no gate oxide or silicon nitride was checked.", "levels": "Passed in HSE06 and DD-r²SCAN, and missed in the other two. 55 of 57 were found, and missed by 0.13 eV on average (10% of the gap), and by up to 0.67. DD-r²SCAN's missed by 0.13, HISS's by 0.18 and r²SCAN's by 0.28. Differences within a host missed by 0.14 eV, which is 90% of their mean size, though those over 0.2 eV had the right sign in 93% of pairs. The only three in oxides (Ga₂O₃ and ZnO) were all about 0.4 eV too shallow (34 to 71% of their depth). HSE06's gaps of GaN and AlN are 8% too narrow, and the other hybrids' 5 to 16% too wide. Oxides' gaps may be further off.", "relaxation_energies": "Missed. 20 were too large by 0.17 eV on average (53% of the measured mean), as an offset and not a factor, and the other hybrids' were larger still. In GaN about 0.07 eV of that comes from how the measured ones are defined. Changes within a host were good to 28%, and those over 0.1 eV had the right sign in 96% of pairs. Ten phonon energies were 37% too low, largely as they leave out the ions beyond the cell.", "light": "Missed. All 16 energies were too low, by 0.45 eV on average (17%; DD-r²SCAN's missed by 12% and HISS's by 11%) and by up to 1.3 in ZnO, though changes over 0.2 eV within a host all had the right sign. Ten widths in GaN were within 11% on average, but their order was unreliable.", "cross_sections": "Missed badly. 30 of 44 got a value. The 16 that release under three times their relaxation energy were off by a median factor of 10, and by up to 10⁵. The other 14 were off by a median factor of about 6,000, and by up to 10¹⁰ or more, nearly all too low, as were all 7 at attractive centres.", "barriers": "Missed. The cross-sections' own had a value for only 11, which missed by 0.02 eV on average, or as much as their size. Of the 16 classical barriers on the curves, 8 were under 0.1 eV, and the rest were 0.12 to 2.3 eV. So a high barrier or a small cross-section here doesn't show that the real capture is slow."}, "known_error": "A random sample, of 69 levels of 25 defects, was repeated in HSE06 in a cell about twice as large, at one k-point. In gaps over 2 eV the levels moved by 0.3% of the gap on average, the relaxation energies by 1.5% of their mean and the barriers by 5% of theirs. In narrower gaps those were 1.3%, 7% and 27%, the last mostly in a few cases. Cross-sections typically moved under twofold, but at worst by over 10⁵ (in Ge). By the later, fuller set of those repeats, about one in nine distances between the minima, and one in seven Huang–Rhys factors, moved by 10% or more. Searching 26 crossings in all coordinates changed their barriers by about 20% of their mean, and lowered 5 by over 0.1 eV. In a small cell, VASP's HSE06 repeated 172 sums of the two relaxation energies to 0.3% of their mean in the wider gaps, and to 0.5% in the narrower. In one more it ended in another electronic state, and was 55% higher. A barrier that rests on an extended curve is rough. Searching 61 defects again, with three times the random moves, found a lower state at 7 of their 183 stable charges (4%).", "definitions": "Q is the mass-weighted distance along the straight line from the higher charge's minimum (x = 0) to the lower's (x = 1). A charge's relaxation energy is its energy at the other's structure above its own minimum. Its phonon energy is from the cell's curvature along Q about that minimum, and its Huang–Rhys factor counts the phonons in its relaxation. A barrier on the curves is the least classical energy at which the two states meet, with the carrier at its band's edge. Tunnelling or a crossing off the line can make a real activation energy far lower, and a repulsive centre's field adds to it. Marcus's is (released − λ)²/4λ, for the mean relaxation energy λ, where the two are within twofold. A capture is inverted if it releases more than the final charge's relaxation energy. Light's energies are vertical ones, between the level and that band's edge. They're given where they lie in the gap and both charges keep the carrier on the defect, and don't show that it glows. A width is at half height, for a Gaussian. It takes one vibration along the line for all those in the cell, and so is narrower than they would give wherever soft and stiff ones both take part. A cross-section is for direct capture by many phonons alone, into one final structure, and is the coefficient over √(3kT/m), with the density-of-states mass. It leaves out capture through excited or hydrogen-like states, other vibrations, Auger capture and light, so a real one can be far larger. The carrier is taken to be in its band, though many oxides trap holes by themselves. A host's atom between the sites, with an empty site beside it, has sometimes just swung aside by about 1 Å, with its bonds whole. A small v is a vacancy.", "notes_with_values_in_HSE06_unless_they_name_another_method": ["Some of these results are doubtful; see the notes after them."], "band_gap_eV": {"HSE06": 1.14, "DD-r²SCAN": 1.15, "HISS": 1.42, "r²SCAN": 0.77}, "level_above_valence_band_eV": {"HSE06": 0.82, "DD-r²SCAN": 0.82, "HISS": 1.09, "r²SCAN": 0.57}, "distance_between_the_minima_u½Å": {"HSE06": 0.89, "DD-r²SCAN": 0.86, "HISS": 0.91, "r²SCAN": 0.82}, "longest_move_of_an_atom_Å": {"HSE06": 0.05, "DD-r²SCAN": 0.05, "HISS": 0.06, "r²SCAN": 0.05}, "states": [{"charge": 0, "net_spin_μB": 1, "structure_in_HSE06": "One As lies between the sites, with 1 C at 1.90 Å and 3 Si at 2.34 to 2.78 Å. One C lies 0.98 Å from a 4-fold site of Si, with 2 Si at 1.85 to 1.86 Å and 1 As at 1.90 Å. Those two atoms are 1.90 Å apart.", "relaxation_energy_eV": {"HSE06": 0.1, "DD-r²SCAN": 0.09, "HISS": 0.12, "r²SCAN": 0.08}, "phonon_energy_meV": {"HSE06": 31, "DD-r²SCAN": 32, "HISS": 34, "r²SCAN": 31}, "Huang_Rhys_factor": {"HSE06": 3.0, "DD-r²SCAN": 2.9, "HISS": 3.6, "r²SCAN": 2.5}}, {"charge": -1, "net_spin_μB": 0, "structure_in_HSE06": "One As lies between the sites, with 1 C at 1.87 Å and 3 Si at 2.33 to 2.74 Å. One C lies 0.99 Å from a 4-fold site of Si, with 2 Si at 1.81 Å and 1 As at 1.87 Å. Those two atoms are 1.87 Å apart.", "relaxation_energy_eV": {"HSE06": 0.1, "DD-r²SCAN": 0.09, "HISS": 0.12, "r²SCAN": 0.08}, "phonon_energy_meV": {"HSE06": 33, "DD-r²SCAN": 33, "HISS": 36, "r²SCAN": 31}, "Huang_Rhys_factor": {"HSE06": 2.9, "DD-r²SCAN": 2.8, "HISS": 3.4, "r²SCAN": 2.4}}], "electron_capture": {"reaction": "As_Si–C_i(0) + e⁻ → As_Si–C_i(-1)", "centre": "neutral", "energy_released_eV": {"HSE06": 0.32, "DD-r²SCAN": 0.33, "HISS": 0.33, "r²SCAN": 0.2}, "barrier_on_the_curves_eV": {"HSE06": 0.14, "DD-r²SCAN": 0.16, "HISS": 0.09, "r²SCAN": 0.05}, "Marcus's_barrier_eV": {"HSE06": 0.13, "DD-r²SCAN": 0.15, "HISS": 0.09, "r²SCAN": 0.05}, "emitted_light_eV": {"HSE06": 0.22, "DD-r²SCAN": 0.24, "HISS": 0.21, "r²SCAN": 0.12}, "its_width_at_0_K_eV": {"HSE06": 0.13, "DD-r²SCAN": 0.13, "HISS": 0.15}, "absorbed_light_that_frees_the_carrier_eV": {"HSE06": 0.41, "DD-r²SCAN": 0.42, "HISS": 0.45, "r²SCAN": 0.28}, "doubts_on_the_cross_section": "In HSE06 the capture releases over three times its relaxation energy, where one vibration gives far too little, and other routes usually take over.", "direct_multiphonon_cross_section_at_300_K_cm²": {"HSE06": 3.6e-16, "DD-r²SCAN": 2.4e-16, "HISS": 8.2e-16, "r²SCAN": 2.3e-15}, "its_range_among_the_hybrids_in_decades": 0.5, "in_HSE06": {"coupling_eV_per_u½Å": 0.022, "coupling_taken_at": "As_Si–C_i(-1)", "Sommerfeld_factor_at_300_K": 1.0, "coefficient_at_300_K_cm³_per_s": 7.5e-09, "cross_section_cm²": {"150 K": 1.8e-16, "450 K": 6.3e-16}, "its_activation_energy_near_300_K_eV": 0.04}}, "hole_capture": {"reaction": "As_Si–C_i(-1) + h⁺ → As_Si–C_i(0)", "centre": "attractive", "energy_released_eV": {"HSE06": 0.82, "DD-r²SCAN": 0.82, "HISS": 1.09, "r²SCAN": 0.57}, "barrier_rests_on_an_extended_curve_in": "HSE06, DD-r²SCAN, HISS and r²SCAN", "barrier_on_the_curves_eV": {"HSE06": 1.9, "DD-r²SCAN": 2.02, "HISS": "over 2.5", "r²SCAN": 0.96}, "Marcus's_barrier_eV": {"HSE06": 1.38, "DD-r²SCAN": 1.42, "HISS": 1.91, "r²SCAN": 0.81}, "emitted_light_eV": {"HSE06": 0.73, "DD-r²SCAN": 0.73, "HISS": 0.97, "r²SCAN": 0.5}, "its_width_at_0_K_eV": {"HSE06": 0.13, "DD-r²SCAN": 0.13, "HISS": 0.16, "r²SCAN": 0.12}, "absorbed_light_that_frees_the_carrier_eV": {"HSE06": 0.92, "DD-r²SCAN": 0.91, "HISS": 1.21, "r²SCAN": 0.65}, "doubts_on_the_cross_section": "In HSE06 the capture releases over three times its relaxation energy, where one vibration gives far too little, and other routes usually take over. An attractive centre often captures much faster through its hydrogen-like states.", "direct_multiphonon_cross_section_at_300_K_cm²": {"HSE06": "under 1e-24", "DD-r²SCAN": "under 1e-24", "HISS": "under 1e-24", "r²SCAN": 1.2e-20}, "in_HSE06": {"coupling_eV_per_u½Å": 0.017, "coupling_taken_at": "As_Si–C_i(0)", "Sommerfeld_factor_at_300_K": 6.9}}, "agreement_between_methods": {"the_level_lies": {"in the gap's upper half": "HSE06, DD-r²SCAN, HISS and r²SCAN"}, "the_lower_barrier_on_the_curves_is": {"the electron's": "HSE06, DD-r²SCAN, HISS and r²SCAN"}, "the_electron's_capture_is": {"inverted": "HSE06, DD-r²SCAN, HISS and r²SCAN"}, "the_hole's_capture_is": {"inverted": "HSE06, DD-r²SCAN, HISS and r²SCAN"}, "range_of_λ_among_the_hybrids_as_percent_of_its_mean": 29}, "atoms_in_HSE06": {"orbital_that_takes_the_carrier": "By Löwdin's projections at x = 0.5 and one k-point, which can make like atoms differ, it has 53% on C1 (mostly p), and 5% on the half of the atoms that is furthest from the defect.", "bonds_and_near_distances_that_change_most_Å_from_0_to_-1": ["Si2–C1 1.860 → 1.811", "Si1–C1 1.854 → 1.806", "Si2–As1 2.778 → 2.735", "As1–C1 1.901 → 1.870", "Si4–As1 2.341 → 2.330", "Si3–As1 2.341 → 2.330"], "columns": "atom | place at x = 0, in Å from the defect's middle | move to x = 1, in Å | moments at x = 0 and 1, in μB", "nearest_atoms": ["C1 | 0.20 -0.20 -0.91 | 0.00 -0.01 -0.01 | 0.49 0.00", "As1 | -0.20 0.20 0.91 | 0.03 -0.03 -0.03 | 0.04 0.00", "Si1 | 1.46 -1.46 -1.43 | -0.03 0.03 0.00 | 0.05 0.00", "Si2 | -1.02 1.02 -1.61 | 0.03 -0.04 0.01 | 0.05 0.00", "Si3 | 1.77 1.20 1.70 | -0.02 -0.01 0.02 | 0.04 0.00", "Si4 | -1.20 -1.77 1.70 | 0.01 0.02 0.02 | 0.04 0.00"]}, "curves_in_HSE06": {"columns": "x | Q in u½Å | the cell's energy in eV above its own minimum, of As_Si–C_i(0) | of As_Si–C_i(-1). Brackets mark a point that the curve leaves out, as one charge's electrons are changing their state there or before it, and a dash one that wasn't obtained.", "points": ["-5.76 | -5.11 | 2.580 | (3.430)", "-4.12 | -3.65 | 1.382 | 2.101", "-2.62 | -2.32 | 0.584 | 1.118", "-1.23 | -1.09 | 0.133 | 0.448", "0.00 | 0.00 | 0.000 | 0.095", "0.25 | 0.22 | 0.006 | 0.054", "0.50 | 0.44 | 0.024 | 0.024", "0.75 | 0.66 | 0.053 | 0.006", "1.00 | 0.89 | 0.095 | 0.000", "2.20 | 1.95 | 0.478 | 0.151", "3.36 | 2.98 | 1.165 | 0.622", "4.47 | 3.96 | (1.978) | 1.424", "5.58 | 4.94 | – | 2.628"]}, "host_crystal": {"primitive_cell_Å": ["0.0000 2.7221 -2.7221", "-2.7221 -2.7221 0.0000", "0.0000 2.7221 2.7221"], "supercell_matrix": [[-3, -6, -3], [-3, 0, 3], [-3, 0, -3]], "nearest_image_Å": 16.3, "means_over_directions_in_HSE06": {"optical_permittivity": 11.22, "static_permittivity": 11.2}, "masses_of_one_band_and_valley_in_HSE06": {"electron": {"density_of_states": 0.32, "harmonic_mean": 0.26}, "hole": {"density_of_states": 0.57, "harmonic_mean": 0.22}}}, "notes_on_the_results": {"notes_with_values_in_HSE06_unless_they_name_another_method": ["In As_Si–C_i(0), As has left its site."]}, "run_times": ["HSE06 relaxation and search for lower electronic states in our DFT code, 3 runs (217 atoms): 35 to 41 s each on one H200.", "HSE06 in our DFT code: both charges' relaxations, the points of both curves, and the searches for lower electronic states (217 atoms): 399 s on one H200.", "HSE06 relaxation of the perfect supercell, and band edges in the primitive cell, in our DFT code (216 atoms): 16 s on one H200.", "HSE06 electron–phonon couplings with the band edges in our DFT code (217 atoms): 327 s on one H200.", "DD-r²SCAN in our DFT code: both charges' relaxations, the points of both curves, and the searches for lower electronic states (217 atoms): 509 s on one H200.", "DD-r²SCAN relaxation of the perfect supercell, and band edges in the primitive cell, in our DFT code (216 atoms): 20 s on one H200.", "HISS in our DFT code: both charges' relaxations, the points of both curves, and the searches for lower electronic states (217 atoms): 413 s on one H200.", "HISS relaxation of the perfect supercell, and band edges in the primitive cell, in our DFT code (216 atoms): 29 s on one H200.", "r²SCAN in our DFT code: both charges' relaxations, the points of both curves, and the searches for lower electronic states (217 atoms): 2,829 s on 32 vCPUs (Intel Xeon).", "r²SCAN relaxation of the perfect supercell, and band edges in the primitive cell, in our DFT code (216 atoms): 44 s on 32 vCPUs (AMD EPYC)."]}